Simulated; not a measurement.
{"formula": "PbFeBrCl4", "space_group": "P-1", "property": "orbital make-up of the electronic states", "method": {"name": "r²SCAN+U+rVV10 (U = 2.5 eV on Fe), with Löwdin's projections of the states", "program": "our DFT code", "known_error": "In our tests on eleven compounds of Cr to Ni, VASP's U, which acts on other orbitals than our DFT code's, gave the d states 1 to 9 points more of the valence edge, in one made the lowest empty state another band's, and moved the d states' centre up by up to 0.4 eV and the anion's p down by up to 0.6 in the five where those were compared, while another choice of orbitals often changes a share by 10 to 60% of itself."}, "notes": ["Our DFT code projects the states on free atoms' orbitals, made orthogonal by Löwdin's method, and our own script averages over energy, so counts and shares are approximate.", "A shell's centre is the mean energy of the middle 80% of its filled states, over all its element's atoms, and its marks are the means around their 10% and 90% points. Its count includes its share of the bonds, so a formally empty shell has one too.", "The U lowers the filled states of the shell that it acts on and raises the empty ones, so these figures depend on its size.", "The shares of the highest filled and the lowest empty state are means over any states that are degenerate with them. Those within 0.3 eV can differ, since a flatter band nearby can outweigh that state.", "The rest of the states lies in shells that aren't named, such as most elements' outer s, or in no orbital, as between the atoms. Most metals' empty p shells aren't projected on, so their neighbours' counts and shares take in part of that weight.", "These states are calculated without spin–orbit coupling, which would split Br 4p and Pb 6p.", "The remaining notes are on the crystal's structure and ground state.", "In our tests on five chlorides and bromides, the gap in r²SCAN with a U was up to 1.5 eV too narrow.", "r²SCAN+U+rVV10 can choose the wrong magnetic order, or give one to a crystal that really has none."], "values": {"filled_shells": {"Pb 6s": {"electrons_per_atom": 2.0, "centre_eV": -6.05, "lower_mark_eV": -7.6, "upper_mark_eV": -0.8}, "Pb 6p": {"electrons_per_atom": 1.3, "centre_eV": null, "lower_mark_eV": null, "upper_mark_eV": -0.6}, "Fe 3d": {"electrons_per_atom": 5.8, "centre_eV": -5.73, "lower_mark_eV": -6.6, "upper_mark_eV": -1.8}, "Br 4p": {"electrons_per_atom": 5.4, "centre_eV": -0.79, "lower_mark_eV": -2.8, "upper_mark_eV": -0.2}, "Cl 3p": {"electrons_per_atom": 5.5, "centre_eV": -1.97, "lower_mark_eV": -3.8, "upper_mark_eV": -0.8}}, "shares_within_0.3_eV_of_the_valence_band_top_percent": {"Br 4p": 62, "Cl 3p": 25, "Pb 6s": 7, "Pb 6p": 3, "Fe 3d": 2, "the rest": 1}, "shares_within_0.3_eV_of_the_conduction_band_bottom_percent": {"Fe 3d": 78, "Cl 3p": 17, "Pb 6p": 2, "Br 4p": 1, "the rest": 3}, "shares_of_the_highest_filled_state_percent": {"Br 4p": 47, "Cl 3p": 32, "Pb 6s": 13, "Pb 6p": 5, "Fe 3d": 2, "the rest": 1}, "shares_of_the_lowest_empty_state_percent": {"Fe 3d": 85, "Cl 3p": 9, "Pb 6p": 2, "Br 4p": 1, "the rest": 2}}, "structure": {"cell": {"a": 6.981, "b": 7.89, "c": 8.057, "alpha": 74.55, "beta": 86.67, "gamma": 76.93}, "sites": [["Pb", "2i", 0.1662, 0.1949, 0.3843], ["Fe", "2i", 0.4398, 0.3231, 0.7853], ["Br", "2i", 0.0818, 0.9972, 0.7237], ["Cl", "2i", 0.1972, 0.5194, 0.6209], ["Cl", "2i", 0.2998, 0.1801, 0.0131], ["Cl", "2i", 0.3155, 0.5724, 0.1579], ["Cl", "2i", 0.4556, 0.8487, 0.4003]], "relaxed_in": "r²SCAN+U+rVV10 (U = 2.5 eV on Fe)", "starting_structure": "a calculated one from the Alexandria database"}, "ground_state": {"method": "r²SCAN+U+rVV10", "program": "our DFT code", "energy_above_hull_meV_per_atom": 73, "magnetic_order": "antiferromagnetic"}, "notes_on_the_results": {"notes": ["Part of Pb 6p lies far down, among the s bands, which pull its lower mark down to −14.0 eV, and can pull its centre too, which comes out at −3.88 eV, so neither is given as a value.", "Energies are from the valence-band top, and states are counted down to −12 eV, or −17 for Pb 6s, Pb 6p, Br 4p and Cl 3p. A shell may have gaps between its marks, so its centre is a mean and needn't be a level. Weight in a distant band can pull a mark far out, and the centre too.", "The remaining notes are on the crystal's structure and ground state.", "The crystal's relaxation began in space group C2/m with 14 atoms in the primitive cell, and didn't keep that symmetry."]}, "run_times": {"this_property": ["Our DFT code, r²SCAN+U+rVV10 single point with density of states (28 atoms, 36 k-points, 288-point k-mesh for the density of states, spin-polarised): 7.3 min on 16 vCPUs (Intel Xeon)."]}}